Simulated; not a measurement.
{"formula": "LaMn3Ti4O12", "space_group": "Im-3", "property": "orbital make-up of the electronic states", "method": {"name": "r²SCAN+U (U = 1.7 eV on Mn and 1.4 eV on Ti), with Löwdin's projections of the states", "program": "our DFT code", "known_error": "In our tests on eleven compounds of Cr to Ni, VASP's U, which acts on other orbitals than our DFT code's, gave the d states 1 to 9 points more of the valence edge, in one made the lowest empty state another band's, and moved the d states' centre up by up to 0.4 eV and the anion's p down by up to 0.6 in the five where those were compared, while another choice of orbitals often changes a share by 10 to 60% of itself."}, "notes": ["Our DFT code projects the states on free atoms' orbitals, made orthogonal by Löwdin's method, and our own script averages over energy, so counts and shares are approximate.", "A shell's centre is the mean energy of the middle 80% of its filled states, over all its element's atoms, and its marks are the means around their 10% and 90% points. Its count includes its share of the bonds, so a formally empty shell has one too.", "What a shell has below the lowest energy that is counted, as in the 2s bands of N, O and F, is left out, so its count can be short.", "Energies are from the Fermi level, and states are counted down to −12 eV. A shell may have gaps between its marks, so its centre is a mean and needn't be a level. Weight in a distant band can pull a mark far out, and the centre too.", "The U lowers the filled states of the shell that it acts on and raises the empty ones, so these figures depend on its size.", "Densities of states are of both spins, and are converged to about 5%, except beside narrow peaks and in dips. Those at the Fermi level are averaged over about 0.1 eV, so beside a steep edge they take in its tail.", "The rest of the states lies in shells that aren't named, such as most elements' outer s, or in no orbital, as between the atoms. Most metals' empty p shells aren't projected on, so their neighbours' counts and shares take in part of that weight.", "The d shell of La is wide enough to take in part of the neighbours' states, so its weight in the filled states and at the Fermi level can be too high.", "The f shell of La is empty in the free atom, so its count is mixed in from other states, and its weight in the filled states and at the Fermi level depends much on the projection.", "The remaining notes are on the crystal's structure and ground state.", "r²SCAN+U can choose the wrong magnetic order, or give one to a crystal that really has none."], "caution": "The crystal's structure or ground state is in some doubt; see the notes after the results.", "values": {"filled_shells": {"La 5d": {"electrons_per_atom": 1.1, "centre_eV": -5.97, "lower_mark_eV": -7.6, "upper_mark_eV": -3.9}, "La 4f": {"electrons_per_atom": 0.2, "centre_eV": -4.71, "lower_mark_eV": -7.1, "upper_mark_eV": -2.0}, "Mn 3d": {"electrons_per_atom": 5.1, "centre_eV": -4.9, "lower_mark_eV": -7.0, "upper_mark_eV": -2.8}, "Ti 3d": {"electrons_per_atom": 2.0, "centre_eV": -5.83, "lower_mark_eV": -7.6, "upper_mark_eV": -1.2}, "O 2p": {"electrons_per_atom": 5.0, "centre_eV": -5.56, "lower_mark_eV": -7.4, "upper_mark_eV": -3.8}}, "states_at_the_fermi_level_per_eV_per_atom": 0.14, "mean_states_per_eV_per_atom_in_ranges_from_the_fermi_level": {"−1.5 to 0 eV": 0.033, "−0.3 to 0 eV": 0.12, "0 to 0.3 eV": 0.2, "0 to 1.5 eV": 0.67}, "shares_at_the_fermi_level_percent": {"Ti 3d": 86, "O 2p": 10, "La 4f": 2, "La 5d": 1, "Mn 3d": 1, "the rest": 1}, "states_at_the_fermi_level_per_eV_per_atom_of_its_element": {"La 5d": 0.016, "La 4f": 0.045, "Mn 3d": 0.005, "Ti 3d": 0.62, "O 2p": 0.025}}, "structure": {"cell": {"a": 7.589}, "sites": [["La", "2a", 0, 0, 0], ["Mn", "6b", 0, 0.5, 0.5], ["Ti", "8c", 0.25, 0.25, 0.25], ["O", "24g", 0, 0.1896, 0.2951]], "relaxed_in": "r²SCAN+U (U = 1.7 eV on Mn and 1.4 eV on Ti)", "starting_structure": "a calculated one from the Materials Project"}, "ground_state": {"method": "r²SCAN+U", "program": "our DFT code", "energy_above_hull_meV_per_atom": 31, "magnetic_order": "ferromagnetic", "kind_of_order_is_decided_in_this_method": false}, "notes_on_the_results": {"notes": ["Within 1.5 eV of the Fermi level the density of states, per eV and atom and averaged over about 0.1 eV, is highest (1.39) at +1.15 eV. It stays above half of that from +0.83 to +1.38 eV. Unaveraged, it is under 0.002, as in a gap or a very light band, from about −1.58 to −0.78 eV.", "The remaining notes are on the crystal's structure and ground state.", "The lowest calculated mixture of competing phases rests on the fitted energy of Mn, with which that metal's compounds are usually off by 0.1 eV for each of its atoms, and seldom by over 0.3. Alloys and other metal-rich compounds of Mn are left out in r²SCAN+U, and one of them might lower the mixture.", "The magnetic order is undecided, since the lowest states are too close to rank with confidence.", "The electrons with a U may settle in several states, and this is the lowest that a search found in this cell.", "The ground state's Fermi level lies about 0.8 eV above a gap of about 0.8 eV, with 1 electron between them for every 20 atoms.", "The crystal comes out as a metal with its U, which suits insulators: a U favours moments, and an order of charges or orbitals that would open a gap can be missed."]}, "run_times": {"this_property": ["Our DFT code, r²SCAN+U single point with density of states (20 atoms, 7×7×7 k-mesh, 12×12×12 k-mesh for the density of states, spin-polarised): 51 s on 16 vCPUs (AMD EPYC)."]}}